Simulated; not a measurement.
{"formula": "Sc3Fe4Ge2Si2", "space_group": "Immm", "property": "magnetic moments under pressure", "method": {"name": "r²SCAN, from cells of slightly less and more volume with the shape and atoms relaxed, at 0 K", "program": "dft", "known_error": "In our tests of r²SCAN on three strongly magnetic metals, the net moment's fall with pressure was within 12% of the measured one in two of them, but three times too small in YFe₂, and in 29 crystals whose d ln m/d ln V was 1 or more, another meta-GGA found no magnetic order in half, and typically differed by a factor of two in the rest."}, "notes": ["The remaining notes are on the crystal's structure and ground state.", "r²SCAN puts the magnetic metals Cr, Fe and Co too low in energy beside many of their compounds, so one that has been made can seem unstable, most of all where that element is among its competing phases.", "r²SCAN can give a metal moments that are too large, or that the real one lacks, and can choose the wrong order."], "caution": "Some of these results are doubtful; see the notes after them.", "structure": {"cell": {"a": 3.96, "b": 6.625, "c": 12.831}, "sites": [["Sc", "2a", 0, 0, 0], ["Sc", "4j", 0.5, 0, 0.3749], ["Fe", "8l", 0, 0.3176, 0.3193], ["Ge", "4h", 0, 0.1977, 0.5], ["Si", "4i", 0, 0, 0.2245]], "relaxed_in": "r²SCAN", "starting_structure": "a calculated one from the Open Quantum Materials Database"}, "values": {"log_moment_slope_with_log_volume": 1.08, "hydrostatic_bulk_modulus_GPa": 118}, "ground_state": {"method": "r²SCAN", "program": "dft", "energy_above_hull_meV_per_atom": 23, "magnetic_order": "antiferromagnetic"}, "notes_on_the_results": {"notes": ["With 2% less and more volume (steps of 0.02 in ln V), and the shape and atoms relaxed, in the same magnetic order, the pressure changes by +2.46 and −2.26 GPa, which is a bulk modulus of 118 GPa. Each 1% of volume changes a by 0.34%, b by 0.33% and c by 0.32%.", "The integral of the spin density's size, which is 1.02 μB per atom, changes by −2.20% when squeezed and by +2.12% when stretched, so d ln m/d ln V is 1.08.", "Its elastic constants didn't settle whether the structure is mechanically stable, and these results are for it with its symmetry kept.", "The remaining notes are on the crystal's structure and ground state.", "In its magnetic order, a distortion shifts atoms by up to 0.02 Å, which is averaged out in the structure that is given."]}, "run_times": {"this_property": ["r²SCAN relaxation in a fixed cell, 7 runs (22 atoms, 256 k-points, spin-polarised): from 39 s (1 step) to 6.3 min (5 steps) on 16 vCPUs, summing to 16 min."]}}